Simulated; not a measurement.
{"material": "amorphous SiO₂/largely crystalline HfO₂ with an oxide layer of 75% Be and 25% Th", "family": "dipole layers between amorphous silica and largely crystalline hafnia", "design": {"dopant": "Be", "codopant": "Th", "share": 25}, "added_cations_1e14_per_cm2": {"Be": 5.44, "Th": 1.81}, "method": "Learned potentials made this structure. NEP89 quenched the two films, and PET-MAD relaxed them, and then, with every mass set to 25 u, melted the middle of the stack at 5000 K, held it at 3200 K for 4.5 ps, cooled it to 1400 K in 9 ps and then to 100 K, and relaxed it. r²SCAN at 500 eV (PAW, Γ point, dipole correction) then relaxed it for up to 12 steps, towards 0.12 eV/Å. Atoms tagged 0 stayed where the potentials put them, and those tagged 2 moved as one body. The undoped stacks' and crystalline oxides' values were calculated beforehand in the DFT code, with the same PAW files. A threshold shift is the vacuum step of a blank, which is the same stack with a layer of HfO₂, less this stack's.", "check_against_measurements": "This method missed its check: for six elements, differences between mean shifts were 0.32 V off, where 0.25 was allowed and predicting no change gives 0.44. That supports a large change's direction, and not its size. The other quantities are unchecked. No measured shift was compared for Be. No measured shift was compared for Th.", "limits": "There is no silicon channel, gate metal or fixed charge, and the layer was put at the interface by hand. The potentials have no explicit long-range electrostatics. PET-MAD's energies favour large dipoles more than r²SCAN's do, so it probably exaggerates differences between layers. The slab's free faces can set its gap. The melt's height is fixed by an assumed volume for each oxide, which the added thickness mostly repeats.", "note": "This is one small glass. Its step scatters from glass to glass by 0.6 to 1.2 V, depending on the layer, so only the mean of many is a prediction. A state's shares are as the DFT code divides it among the atoms, and another division would give other shares.", "zero_of_the_shifts": "The blank only adds HfO₂ to HfO₂, which should shift nothing, yet its vacuum step lies 0.26 ± 0.05 V from that of the stack with no layer, for an unknown cause. So the zero of these shifts is unsure by about that much, and those from the blank were mostly more negative than the measured ones. This layer's mean shift is negative from the blank and positive from the stack with no layer, so the calculation doesn't show which way it moves a threshold.", "threshold_shift_of_all_cells_V": {"mean": -0.109, "standard_error": 0.065, "cells": 127, "mean_from_the_stack_with_no_layer": 0.157}, "r2SCAN": {"vacuum_step_hafnia_less_silica_eV": -1.988, "slab_gap_eV": 3.984, "highest_filled_state_shares": {"Si": 0.03, "O": 0.95, "Hf": 0.0, "Be": 0.02, "Th": 0.01}, "lowest_empty_state_shares": {"Si": 0.0, "O": 0.4, "Hf": 0.6, "Be": 0.01, "Th": 0.0}, "threshold_shift_V": 0.204, "largest_force_left_eV_per_angstrom": 0.14, "dopants": {"Be": {"effective_coordination_number": 3.13, "oxygen_bond_angstrom": 1.591, "share_of_its_oxygens_on_Si": 0.42, "share_of_its_oxygens_on_Hf": 0.63}, "Th": {"effective_coordination_number": 4.35, "oxygen_bond_angstrom": 2.275, "share_of_its_oxygens_on_Si": 0.6, "share_of_its_oxygens_on_Hf": 0.5}}, "Si_O_Si_bridges": 39, "oxygens_on_one_Si": 18, "O_O_bonds": 0}, "structure_from_the_learned_potentials": {"cell_angstrom": [10.5, 10.5, 28.0], "elements": "Si Si Si O O Si O Si O O O O O Si O Si O Si O O O Si O O Si O O O O O Si Si Si O Si Si O Si O O O O Si O Si O O O O O Si Si O O O Si Si O O O Si O O Si O O O O O O O O O O Hf O Hf Hf Hf O O Hf O O O O O O Hf Hf O Hf Hf O O Hf Hf O O Hf Hf Hf O O O Hf O Hf O Hf Hf O O O O O Hf O O Hf O O O O O O O O O O Hf O O O O O Hf O O Hf O O O Hf Be Th O Be Th O Be O Be O O O O O Be O O Be", "tags": "011111111000010101011101111100100011001111100111110000000001000010010111211122221121122112212122121221212111221211121122111121211211222121222221111111111111111111", "positions_angstrom": [[6.223, 4.49, 6.513], [6.14, 4.358, 9.621], [8.284, 2.388, 9.832], [2.917, 2.638, 11.745], [8.357, 9.814, 12.732], [0.742, 5.659, 11.116], [0.795, 4.81, 9.686], [9.892, 9.327, 12.618], [1.551, 4.869, 12.313], [4.187, 0.811, 5.862], [7.568, 8.087, 5.964], [6.368, 3.982, 8.041], [7.666, 4.291, 5.765], [3.013, 7.533, 10.691], [9.73, 7.758, 7.445], [5.608, 1.754, 14.002], [4.166, 2.169, 8.056], [7.312, 9.73, 13.964], [9.373, 4.705, 7.699], [0.406, 0.019, 13.154], [4.053, 7.182, 9.509], [1.762, 10.472, 14.127], [4.89, 8.663, 6.317], [9.887, 5.823, 17.333], [9.75, 4.113, 14.753], [7.352, 3.573, 10.336], [5.7, 8.394, 11.078], [7.812, 0.958, 10.485], [3.679, 10.112, 8.156], [10.27, 10.38, 7.173], [7.644, 0.345, 8.932], [9.988, 9.17, 8.187], [6.169, 7.696, 6.773], [6.127, 0.39, 8.338], [5.665, 7.406, 9.784], [4.412, 2.485, 11.24], [9.416, 6.224, 5.416], [9.2, 7.764, 5.91], [9.772, 3.003, 10.004], [1.58, 6.902, 10.543], [3.588, 7.12, 12.185], [1.115, 0.776, 10.526], [1.218, 9.701, 10.312], [8.571, 9.499, 8.864], [10.389, 3.931, 8.712], [6.264, 5.91, 10.016], [8.267, 1.754, 8.305], [4.426, 1.906, 15.065], [10.434, 9.041, 11.141], [7.015, 2.267, 14.504], [9.216, 4.729, 6.069], [3.746, 9.859, 6.536], [6.428, 7.874, 8.396], [5.076, 3.48, 5.907], [2.205, 9.547, 5.995], [0.645, 10.102, 5.839], [0.906, 2.618, 6.17], [0.977, 9.071, 8.807], [0.717, 1.18, 5.368], [4.797, 3.74, 10.278], [3.995, 2.358, 6.436], [5.842, 6.102, 6.475], [2.51, 2.918, 6.044], [4.596, 0.791, 8.819], [4.557, 1.073, 10.397], [0.59, 2.769, 7.79], [10.373, 3.712, 5.493], [2.696, 9.136, 10.769], [10.183, 8.895, 5.144], [9.829, 6.085, 11.708], [5.91, 0.088, 13.6], [8.753, 3.537, 16.006], [9.876, 4.602, 21.034], [9.207, 5.55, 14.309], [8.022, 4.953, 17.416], [2.934, 3.494, 17.023], [1.127, 0.467, 21.326], [6.376, 8.376, 22.423], [2.872, 3.129, 22.426], [6.376, 9.85, 21.034], [6.289, 3.883, 17.339], [9.798, 1.995, 18.801], [6.376, 1.877, 20.841], [0.753, 4.247, 15.451], [9.798, 8.748, 17.136], [4.624, 1.833, 22.799], [1.126, 1.838, 22.799], [4.742, 0.61, 18.931], [8.058, 9.977, 17.391], [9.876, 3.131, 22.426], [2.877, 9.852, 21.04], [9.835, 7.389, 18.671], [6.373, 3.128, 22.425], [8.29, 3.321, 18.795], [1.126, 7.086, 22.799], [9.879, 8.38, 22.428], [4.637, 8.802, 12.89], [2.876, 1.88, 20.84], [4.496, 6.042, 19.096], [4.626, 0.466, 21.325], [4.624, 5.714, 21.319], [5.743, 7.596, 15.816], [6.379, 7.126, 20.837], [4.548, 3.154, 18.962], [8.122, 1.833, 22.797], [1.041, 9.99, 17.435], [1.429, 6.886, 14.859], [2.861, 2.027, 18.601], [8.127, 7.083, 22.792], [1.125, 5.719, 21.323], [6.413, 2.219, 18.692], [1.122, 4.28, 22.852], [7.142, 6.556, 16.689], [8.083, 0.71, 19.223], [1.254, 9.475, 15.342], [4.624, 4.274, 22.847], [1.161, 4.765, 17.354], [8.028, 6.056, 19.23], [9.882, 1.882, 20.842], [2.877, 8.378, 22.426], [4.116, 7.813, 14.554], [5.955, 9.174, 17.139], [1.075, 8.485, 18.827], [8.005, 9.924, 15.365], [8.124, 4.275, 22.848], [9.853, 3.047, 13.548], [9.878, 9.852, 21.039], [2.69, 6.054, 17.166], [0.951, 3.177, 18.585], [6.375, 4.6, 21.034], [2.786, 7.295, 18.768], [9.899, 0.734, 17.262], [4.627, 7.081, 22.792], [2.875, 7.129, 20.839], [9.887, 7.132, 20.84], [4.793, 5.697, 15.734], [8.125, 5.714, 21.321], [1.186, 0.693, 19.188], [2.873, 4.602, 21.037], [8.126, 0.464, 21.326], [4.628, 9.523, 22.85], [8.125, 9.524, 22.851], [1.128, 9.528, 22.856], [4.462, 4.732, 17.53], [0.574, 8.108, 14.816], [0.851, 2.385, 12.121], [2.552, 0.92, 16.935], [7.16, 7.371, 19.444], [2.962, 5.798, 14.168], [7.136, 1.382, 17.014], [7.597, 2.364, 15.856], [1.104, 5.965, 19.208], [9.627, 6.454, 13.179], [3.063, 9.948, 13.344], [10.047, 8.036, 13.612], [8.021, 8.5, 18.916], [6.516, 8.269, 14.0], [3.47, 8.907, 17.895], [4.726, 9.798, 17.974], [5.324, 2.442, 12.559], [1.898, 1.538, 14.464], [3.004, 1.744, 15.601]]}, "structure_after_r2SCAN": {"cell_angstrom": [10.5, 10.5, 28.0], "elements": "Si Si Si O O Si O Si O O O O O Si O Si O Si O O O Si O O Si O O O O O Si Si Si O Si Si O Si O O O O Si O Si O O O O O Si Si O O O Si Si O O O Si O O Si O O O O O O O O O O Hf O Hf Hf Hf O O Hf O O O O O O Hf Hf O Hf Hf O O Hf Hf O O Hf Hf Hf O O O Hf O Hf O Hf Hf O O O O O Hf O O Hf O O O O O O O O O O Hf O O O O O Hf O O Hf O O O Hf Be Th O Be Th O Be O Be O O O O O Be O O Be", "tags": "011111111000010101011101111100100011001111100111110000000001000010010111211122221121122112212122121221212111221211121122111121211211222121222221111111111111111111", "positions_angstrom": [[6.223, 4.49, 6.513], [6.269, 4.347, 9.622], [8.376, 2.351, 9.838], [3.335, 2.746, 12.098], [8.644, 9.703, 12.538], [0.804, 5.663, 11.072], [0.79, 4.847, 9.634], [10.191, 9.239, 12.637], [1.659, 4.817, 12.179], [4.187, 0.811, 5.862], [7.568, 8.087, 5.964], [6.368, 3.982, 8.041], [7.666, 4.291, 5.765], [3.128, 7.463, 10.631], [9.73, 7.758, 7.445], [6.075, 1.522, 13.812], [4.166, 2.169, 8.056], [7.609, 9.444, 13.733], [9.373, 4.705, 7.699], [0.663, -0.024, 13.149], [4.162, 7.026, 9.482], [2.075, 10.407, 14.028], [4.89, 8.663, 6.317], [10.386, 5.372, 17.047], [10.14, 3.93, 14.509], [7.528, 3.612, 10.295], [5.797, 8.36, 11.016], [7.82, 0.952, 10.481], [3.679, 10.112, 8.156], [10.27, 10.38, 7.173], [7.645, 0.346, 8.93], [9.988, 9.17, 8.187], [6.169, 7.696, 6.773], [6.127, 0.39, 8.338], [5.751, 7.34, 9.763], [4.669, 2.431, 11.292], [9.416, 6.224, 5.416], [9.2, 7.764, 5.91], [9.885, 2.925, 9.994], [1.684, 6.871, 10.496], [3.698, 7.073, 12.129], [1.393, 0.739, 10.444], [1.41, 9.654, 10.256], [8.571, 9.499, 8.864], [10.389, 3.931, 8.712], [6.417, 5.89, 10.031], [8.303, 1.735, 8.304], [4.923, 1.756, 14.878], [10.734, 8.971, 11.172], [7.545, 1.908, 14.245], [9.216, 4.729, 6.069], [3.746, 9.859, 6.536], [6.428, 7.874, 8.396], [5.076, 3.48, 5.907], [2.205, 9.547, 5.995], [0.645, 10.102, 5.839], [0.906, 2.618, 6.17], [0.977, 9.071, 8.807], [0.717, 1.18, 5.368], [4.965, 3.7, 10.322], [3.995, 2.358, 6.436], [5.842, 6.102, 6.475], [2.51, 2.918, 6.044], [4.596, 0.791, 8.819], [4.525, 1.06, 10.393], [0.59, 2.769, 7.79], [10.373, 3.712, 5.493], [2.89, 9.068, 10.624], [10.183, 8.895, 5.144], [9.94, 6.125, 11.732], [6.213, -0.176, 13.499], [9.311, 3.16, 15.769], [10.448, 4.208, 20.674], [9.482, 5.381, 14.303], [8.492, 4.585, 17.111], [3.429, 3.118, 16.608], [1.699, 0.073, 20.966], [6.948, 7.981, 22.063], [3.444, 2.735, 22.066], [6.948, 9.455, 20.674], [6.823, 3.436, 16.912], [10.306, 1.611, 18.451], [6.948, 1.483, 20.481], [1.212, 4.052, 15.061], [10.419, 8.195, 16.602], [5.196, 1.438, 22.439], [1.698, 1.443, 22.439], [5.278, 0.227, 18.646], [8.648, 9.589, 17.07], [10.448, 2.737, 22.066], [3.449, 9.458, 20.68], [10.387, 6.972, 18.295], [6.945, 2.734, 22.065], [8.785, 2.943, 18.486], [1.698, 6.691, 22.439], [10.451, 7.986, 22.068], [4.849, 8.684, 12.824], [3.448, 1.485, 20.48], [5.026, 5.653, 18.674], [5.198, 0.071, 20.965], [5.196, 5.32, 20.959], [6.177, 7.264, 15.523], [6.951, 6.732, 20.477], [5.088, 2.807, 18.564], [8.694, 1.438, 22.437], [1.767, 9.595, 17.202], [1.611, 6.784, 14.848], [3.396, 1.7, 18.301], [8.699, 6.688, 22.432], [1.697, 5.325, 20.963], [6.936, 1.825, 18.35], [1.694, 3.885, 22.492], [7.428, 6.172, 16.631], [8.623, 0.321, 18.895], [1.681, 9.328, 15.179], [5.196, 3.88, 22.487], [1.67, 4.378, 17.003], [8.605, 5.662, 18.91], [10.454, 1.488, 20.482], [3.449, 7.984, 22.066], [4.435, 7.685, 14.523], [6.379, 8.798, 16.89], [1.582, 8.065, 18.546], [8.371, 9.485, 15.121], [8.696, 3.881, 22.488], [10.098, 2.948, 13.251], [10.45, 9.458, 20.679], [3.196, 5.676, 16.761], [1.464, 2.786, 18.213], [6.947, 4.205, 20.674], [3.32, 6.874, 18.411], [10.458, 0.222, 17.028], [5.199, 6.686, 22.432], [3.447, 6.735, 20.479], [10.459, 6.737, 20.48], [5.263, 5.376, 15.312], [8.697, 5.32, 20.961], [1.759, 0.338, 18.882], [3.445, 4.208, 20.677], [8.698, 0.07, 20.966], [5.2, 9.128, 22.49], [8.697, 9.13, 22.491], [1.7, 9.134, 22.496], [5.023, 4.357, 17.06], [0.636, 7.978, 15.078], [1.214, 2.358, 11.964], [3.191, 0.571, 16.699], [7.698, 6.958, 19.017], [3.116, 5.718, 14.051], [7.733, 0.987, 16.707], [8.133, 2.027, 15.585], [1.691, 5.55, 18.836], [9.83, 6.422, 13.227], [3.338, 9.9, 13.17], [10.244, 7.968, 13.666], [8.625, 8.096, 18.537], [6.854, 7.969, 13.713], [3.85, 8.61, 17.601], [5.178, 9.459, 17.654], [5.837, 2.188, 12.361], [2.27, 1.443, 14.431], [3.489, 1.679, 15.444]]}, "run_times": ["melt and quench of 2 cells with the learned potential PET-MAD, 64 runs (162 atoms): 2,350 to 7,315 s each on 4 vCPUs (AMD EPYC, Intel Xeon).", "r²SCAN relaxation, 128 runs (162 atoms): 141 to 1,270 s each on 16 vCPUs (AMD EPYC, Intel Xeon).", "HSE06 single point, 4 runs (162 atoms): 645 to 1,052 s each on 16 vCPUs (AMD EPYC, Intel Xeon)."]}